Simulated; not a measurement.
{"formula": "Na3FeF6", "space_group": "P2_1/c", "property": "Bader charges", "method": {"name": "r²SCAN+U (U = 2.5 eV on Fe), with Bader's analysis of the density", "program": "our DFT code", "known_error": "In our tests on over 100 crystals, our DFT code's and VASP's mean charges of an element differed by 0.01 e in the median, and by about 0.3 e at most, in perchlorates, where our DFT code's match a calculation with all the electrons."}, "notes": ["A Bader charge is not an oxidation state: in a salt it's usually smaller, and in an alloy it also counts how the atoms share the space.", "Our own script averages the atoms' charges, and gives any maximum of the density on a bond between two like atoms of a non-metal or metalloid to those atoms.", "The remaining notes are on the crystal's structure and ground state.", "In our tests on five chlorides and bromides, the gap in r²SCAN with a U was up to 1.5 eV too narrow. We have tested no fluoride, whose gap may be several eV too narrow.", "r²SCAN+U can choose the wrong magnetic order, or give one to a crystal that really has none."], "caution": "The crystal's structure or ground state is in some doubt; see the notes after the results.", "values": {"mean_charges_e": {"Na": 0.91, "Fe": 2.13, "F": -0.81}, "mean_basin_volumes_Å3": {"Na": 8.1, "Fe": 7.2, "F": 15.3}}, "structure": {"cell": {"a": 5.453, "b": 5.727, "c": 9.543, "beta": 124.14}, "sites": [["Na", "2a", 0, 0, 0], ["Na", "4e", 0.2237, 0.0622, 0.7437], ["Fe", "2d", 0.5, 0, 0.5], ["F", "4e", 0.1565, 0.1786, 0.4459], ["F", "4e", 0.2562, 0.7193, 0.4252], ["F", "4e", 0.3945, 0.0589, 0.2717]], "relaxed_in": "r²SCAN+U (U = 2.5 eV on Fe)", "starting_structure": "a measured one from the Crystallography Open Database"}, "ground_state": {"method": "r²SCAN+U", "program": "our DFT code", "energy_above_hull_meV_per_atom": 0, "magnetic_order": "antiferromagnetic", "kind_of_order_is_decided_in_this_method": false}, "notes_on_the_results": {"notes": ["The remaining notes are on the crystal's structure and ground state.", "The crystal's relaxation began in space group P2_1 with 20 atoms in the primitive cell, and ended within 0.03 Å of the higher symmetry of space group P2_1/c.", "The magnetic order is undecided, since the lowest states are too close to rank with confidence."]}, "run_times": {"this_property": ["Our DFT code, r²SCAN+U single point with Bader charges (20 atoms, 160 k-points, spin-polarised): 85 s on 16 vCPUs (AMD EPYC)."]}}